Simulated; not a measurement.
{"formula": "Ni", "space_group": "I4/mmm", "property": "electric field gradients and quadrupole couplings", "method": {"name": "r²SCAN", "program": "our DFT code", "known_error": "In our tests on 74 crystals, none a known magnet or with a U, 83 quadrupole couplings lay typically 10% from the measured ones, but small ones can be far off, and in four salts with nearly degenerate d orbitals Fe's Mössbauer splittings were mostly 1.6 to 3 times too large."}, "notes": ["The gradients are for atoms at rest. Vzz is the tensor's principal value of largest size. A coupling is the size of eQVzz/h, for the isotope's tabulated quadrupole moment Q (Stone, IAEA, INDC(NDS)-0833, 2021).", "The gradient at Ni is less sure than the known error says. In our repeats of gradients over 0.3 × 10²¹ V/m² that passed our other checks, our DFT code's and VASP's sizes differed by over a quarter at 17 of 48 sites of Ni and 12 of 44 of Ir, against 4% of all others.", "The gradients are those of the magnetic state, whose order, uneven filling of the orbitals or slight distortion can give a site a gradient or an asymmetry that the structure's symmetry forbids. Where it makes a site's atoms differ, the largest is given. An NQR line leaves out the hyperfine field of that order, which would split it.", "The remaining notes are on the crystal's structure and ground state.", "r²SCAN can give a metal moments that are too large, or that the real one lacks, and can choose the wrong order."], "structure": {"cell": {"a": 2.92, "c": 2.491}, "sites": [["Ni", "2a", 0, 0, 0]], "relaxed_in": "r²SCAN", "starting_structure": "a calculated one from the Alexandria database"}, "values": {"sites": {"Ni": {"Vzz_1e21_V_per_m2": 2.3, "asymmetry": 0.0, "Vzz_axis": "along c (towards a neighbouring Ni)", "isotope": "61Ni", "quadrupole_coupling_size_MHz": 9.01, "highest_NQR_line_MHz": 4.51}}}, "ground_state": {"method": "r²SCAN", "program": "our DFT code", "energy_above_hull_meV_per_atom": 90, "magnetic_order": "ferromagnetic"}, "notes_on_the_results": {"notes": ["By Löwdin's projections, Ni's d orbitals hold 8.81 electrons, and dxy + dx²−y² − (dxz + dyz)/2 − dz² is +0.10, with z along the axis of Vzz. These counts move charge from anions to cations, so they compare only between sites with like neighbours, and to about 0.03 electron. A positive imbalance makes Vzz more positive, but uneven p orbitals, which aren't counted, often outweigh it.", "The remaining notes are on the crystal's structure and ground state.", "The crystal lies 90 meV per atom above another structure of this formula, a measured one (COD 9013024) in space group Fm-3m."]}, "run_times": {"this_property": ["Our DFT code, r²SCAN single point with electric field gradients, 2 runs (1 atom, spin-polarised): 83 s (34×34×34 k-mesh) and 2.5 min (46×46×46 k-mesh) on 4 vCPUs (Intel Xeon).", "Our DFT code, r²SCAN single point (1 atom, 27×27×27 k-mesh, spin-polarised): 39 s on 4 vCPUs (Intel Xeon).", "Together these used 18 vCPU-minutes."]}}